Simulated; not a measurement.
{"material": "amorphous SiO₂/largely crystalline HfO₂ with an oxide layer of 50% Ra and 50% Zr, at 10.9×10¹⁴ cations/cm²", "family": "thinner and thicker dipole layers between amorphous silica and largely crystalline hafnia", "design": {"dopant": "Ra", "codopant": "Zr", "share": 50, "cations": 12}, "added_cations_1e14_per_cm2": {"Ra": 5.44, "Zr": 5.44}, "method": "Learned potentials made this structure. NEP89 quenched the two films, and PET-MAD relaxed them, and then, with every mass set to 25 u, melted the middle of the stack at 5000 K, held it at 3200 K for 4.5 ps, cooled it to 1400 K in 9 ps and then to 100 K, and relaxed it. r²SCAN at 500 eV (PAW, Γ point, dipole correction) then relaxed it for up to 12 steps, towards 0.12 eV/Å. Atoms tagged 0 stayed where the potentials put them, and those tagged 2 moved as one body. The undoped stacks' and crystalline oxides' values were calculated beforehand in the DFT code, with the same PAW files. A threshold shift is the vacuum step of a blank, which is the same stack with a layer of HfO₂, less this stack's. The blank's layer has as many cations as this one. What HSE06 adds to the blank is taken from a blank with eight. No cell was tested for whether bonds still join the silica to the hafnia.", "check_against_measurements": "At this dose the method failed its check. With La, Al and Y, mean shifts from the blank were 0.37 V off, where predicting no shift gives 0.29, though the three came out in the measured order. From the stack with no layer, which wasn't the check's zero, they were 0.20 V off. The measured values were interpolated or scaled from other doses, and the other elements and quantities are unchecked at this one. No measured shift was compared for Ra. No measured shift was compared for Zr.", "limits": "There is no silicon channel, gate metal or fixed charge, and the layer was put at the interface by hand. The potentials have no explicit long-range electrostatics. PET-MAD's energies favour large dipoles more than r²SCAN's do, so it probably exaggerates differences between layers. The slab's free faces can set its gap. The melt's height is fixed by an assumed volume for each oxide, which the added thickness mostly repeats.", "note": "This is one small glass. Its step scatters from glass to glass by 0.6 to 1.2 V, depending on the layer, so only the mean of many is a prediction. A state's shares are as the DFT code divides it among the atoms, and another division would give other shares.", "zero_of_the_shifts": "The blank only adds HfO₂ to HfO₂, which should shift nothing, yet its vacuum step lies 0.41 ± 0.05 V from that of the stack with no layer, for an unknown cause. So the zero of these shifts is unsure by about that much, and those from the blank were mostly more negative than the measured ones.", "threshold_shift_of_all_cells_V": {"mean": -0.946, "standard_error": 0.072, "cells": 127, "mean_from_the_stack_with_no_layer": -0.534}, "r2SCAN": {"vacuum_step_hafnia_less_silica_eV": -0.875, "slab_gap_eV": 3.677, "highest_filled_state_shares": {"O": 0.95, "Si": 0.0, "Hf": 0.04, "Zr": 0.0, "Ra": 0.01}, "lowest_empty_state_shares": {"O": 0.47, "Si": 0.0, "Hf": 0.49, "Zr": 0.0, "Ra": 0.04}, "threshold_shift_V": -0.577, "largest_force_left_eV_per_angstrom": 0.114, "dopants": {"Ra": {"effective_coordination_number": 6.77, "oxygen_bond_angstrom": 2.845, "share_of_its_oxygens_on_Si": 0.25, "share_of_its_oxygens_on_Hf": 0.72}, "Zr": {"effective_coordination_number": 4.66, "oxygen_bond_angstrom": 2.036, "share_of_its_oxygens_on_Si": 0.42, "share_of_its_oxygens_on_Hf": 0.42}}, "Si_O_Si_bridges": 41, "oxygens_on_one_Si": 14, "O_O_bonds": 0}, "structure_from_the_learned_potentials": {"cell_angstrom": [10.5, 10.5, 31.0], "elements": "O Si O Si O O Si Si O Si O Si O O O O Si O O O O Si Si O O O Si O O O O O Si O O O O Si O O O O Si O O Si Si Si O O O Si O O Si O O O O O O Si Si O O O O O Si Si Si Si O O O O O Hf O Hf O Hf O O O O Hf O O O Hf O O O Hf Hf O O O O O Hf O O O Hf O O O O O Hf Hf Hf Hf Hf Hf O O Hf O O O O Hf Hf O Hf O O Hf O Hf O O O O Hf Hf Hf O O O O O O O O O O O Zr O Zr O O O Zr Zr O O Zr Ra Ra Ra O Zr Ra Ra O O O O Ra", "tags": "110001111000001110101000011001101010100010010100000011001001111111111100121211121111221212211211111221221222122112122122212212122222111122121211111111111111111111111111111111", "positions_angstrom": [[2.727, 6.37, 18.2], [7.728, 2.802, 11.024], [5.775, 4.204, 5.425], [0.482, 7.724, 6.069], [7.397, 4.171, 7.435], [2.881, 3.832, 9.868], [5.523, 10.132, 10.856], [4.872, 8.138, 15.295], [7.544, 5.27, 9.829], [7.151, 4.893, 5.988], [1.87, 5.605, 8.304], [2.647, 4.184, 8.314], [4.549, 8.046, 6.326], [10.038, 4.964, 7.3], [7.053, 2.558, 9.555], [8.838, 6.415, 11.9], [6.517, 6.438, 9.568], [0.224, 9.252, 5.524], [7.506, 7.721, 9.671], [6.677, 8.81, 7.439], [5.517, 0.712, 12.021], [1.114, 0.074, 5.977], [10.056, 5.0, 5.669], [2.691, 8.866, 8.23], [0.391, 0.531, 7.345], [1.178, 3.892, 11.944], [2.438, 3.142, 11.263], [0.072, 7.45, 7.644], [1.223, 1.496, 5.196], [10.2, 5.883, 9.802], [0.033, 0.37, 12.095], [8.544, 4.627, 5.164], [2.848, 9.232, 9.76], [0.797, 4.043, 5.188], [1.946, 1.659, 10.86], [3.434, 2.932, 5.48], [6.74, 10.131, 9.765], [5.918, 7.465, 6.958], [4.088, 4.281, 7.579], [10.306, 6.548, 5.186], [4.162, 1.173, 14.99], [8.363, 1.619, 7.53], [0.286, 5.98, 8.325], [9.042, 3.77, 10.96], [2.669, 10.062, 6.03], [8.949, 5.374, 10.694], [9.507, 0.617, 8.152], [7.537, 9.067, 8.785], [5.611, 6.534, 8.25], [2.092, 7.518, 6.017], [8.942, 9.605, 8.257], [4.738, 3.371, 6.382], [8.193, 1.47, 11.795], [10.038, 1.107, 9.626], [7.131, 2.637, 7.92], [1.788, 3.089, 7.442], [1.267, 2.903, 14.395], [5.706, 2.26, 7.153], [6.842, 6.506, 6.02], [6.61, 3.455, 12.054], [3.114, 7.878, 10.649], [8.989, 0.366, 12.651], [4.412, 7.431, 11.481], [5.383, 6.271, 10.76], [3.948, 6.553, 12.735], [1.413, 9.757, 10.255], [5.485, 8.638, 11.61], [4.114, 10.198, 10.02], [0.705, 0.662, 10.663], [0.576, 4.07, 13.464], [1.808, 2.898, 5.804], [3.081, 8.616, 6.664], [7.931, 2.068, 20.771], [2.061, 9.026, 25.832], [3.024, 2.284, 20.635], [5.561, 9.024, 25.827], [5.751, 10.416, 22.194], [8.892, 7.88, 19.117], [9.123, 10.331, 22.129], [3.812, 2.627, 25.394], [1.883, 0.177, 22.188], [3.875, 3.959, 21.688], [8.329, 9.422, 12.409], [2.001, 3.872, 22.34], [3.814, 4.096, 24.003], [7.313, 4.095, 24.012], [3.729, 7.691, 21.856], [2.07, 6.583, 25.776], [2.256, 9.434, 17.676], [0.311, 4.099, 24.015], [7.31, 2.622, 25.398], [9.468, 3.786, 13.619], [0.143, 3.198, 20.272], [9.06, 6.582, 25.783], [4.304, 0.585, 20.952], [1.174, 2.089, 21.466], [4.926, 9.313, 16.502], [6.766, 5.742, 13.417], [5.736, 0.629, 19.687], [2.065, 3.775, 25.823], [7.315, 1.37, 23.812], [9.249, 6.63, 16.281], [3.819, 6.625, 23.817], [0.303, 1.373, 23.817], [7.533, 6.342, 19.65], [5.564, 5.214, 24.3], [0.309, 9.345, 24.018], [7.314, 6.623, 23.821], [1.752, 7.944, 22.063], [3.81, 9.344, 24.011], [9.059, 3.774, 25.831], [0.395, 9.345, 21.51], [0.619, 0.173, 18.139], [3.812, 7.876, 25.404], [3.074, 10.267, 15.92], [0.311, 7.878, 25.411], [9.061, 5.215, 24.307], [1.817, 1.274, 16.819], [5.562, 1.331, 25.764], [7.311, 7.875, 25.408], [3.81, 1.37, 23.812], [9.766, 1.408, 17.053], [7.313, 9.342, 24.013], [5.562, 6.58, 25.777], [7.389, 0.139, 20.943], [0.31, 2.627, 25.402], [5.811, 4.928, 22.178], [5.562, 10.458, 24.294], [0.313, 6.625, 23.826], [9.059, 9.026, 25.836], [2.06, 10.462, 24.3], [5.558, 3.773, 25.824], [7.397, 6.594, 21.618], [5.327, 2.526, 21.712], [3.507, 5.842, 21.034], [1.382, 10.256, 14.783], [2.059, 1.335, 25.768], [9.059, 10.462, 24.301], [7.13, 3.227, 22.136], [2.064, 5.215, 24.301], [5.745, 7.657, 21.559], [9.057, 1.332, 25.775], [0.53, 0.508, 20.108], [7.906, 9.594, 19.375], [0.756, 7.104, 16.038], [8.97, 7.617, 14.539], [3.438, 8.636, 14.646], [10.055, 6.289, 18.222], [9.994, 9.158, 17.539], [9.026, 7.741, 21.296], [6.19, 8.406, 14.365], [7.632, 4.046, 14.323], [5.133, 3.957, 14.314], [1.311, 7.611, 17.868], [4.794, 6.689, 15.955], [0.433, 8.335, 19.713], [6.964, 2.178, 14.629], [5.12, 4.859, 12.587], [5.238, 1.944, 13.606], [7.868, 7.615, 17.272], [8.538, 4.826, 22.041], [0.366, 1.36, 15.256], [8.735, 3.443, 18.549], [5.167, 7.523, 18.591], [2.912, 4.916, 15.921], [3.73, 9.206, 20.544], [7.655, 7.657, 13.127], [1.07, 7.947, 13.35], [7.558, 10.223, 16.316], [3.765, 3.205, 12.224], [9.202, 0.642, 14.234], [8.364, 4.832, 16.006], [1.073, 5.464, 14.026], [0.608, 5.706, 20.895]]}, "structure_after_r2SCAN": {"cell_angstrom": [10.5, 10.5, 31.0], "elements": "O Si O Si O O Si Si O Si O Si O O O O Si O O O O Si Si O O O Si O O O O O Si O O O O Si O O O O Si O O Si Si Si O O O Si O O Si O O O O O O Si Si O O O O O Si Si Si Si O O O O O Hf O Hf O Hf O O O O Hf O O O Hf O O O Hf Hf O O O O O Hf O O O Hf O O O O O Hf Hf Hf Hf Hf Hf O O Hf O O O O Hf Hf O Hf O O Hf O Hf O O O O Hf Hf Hf O O O O O O O O O O O Zr O Zr O O O Zr Zr O O Zr Ra Ra Ra O Zr Ra Ra O O O O Ra", "tags": "110001111000001110101000011001101010100010010100000011001001111111111100121211121111221212211211111221221222122112122122212212122222111122121211111111111111111111111111111111", "positions_angstrom": [[2.668, 6.129, 18.324], [7.703, 2.742, 11.04], [5.775, 4.204, 5.425], [0.482, 7.724, 6.069], [7.397, 4.171, 7.435], [2.821, 3.793, 9.863], [5.506, 10.079, 10.869], [4.838, 8.0, 15.328], [7.546, 5.246, 9.789], [7.151, 4.893, 5.988], [1.87, 5.605, 8.304], [2.647, 4.184, 8.314], [4.549, 8.046, 6.326], [10.038, 4.964, 7.3], [7.04, 2.529, 9.546], [8.807, 6.356, 11.895], [6.524, 6.421, 9.57], [0.224, 9.252, 5.524], [7.522, 7.7, 9.636], [6.677, 8.81, 7.439], [5.502, 0.656, 12.024], [1.114, 0.074, 5.977], [10.056, 5.0, 5.669], [2.691, 8.866, 8.23], [0.391, 0.531, 7.345], [1.13, 3.756, 11.97], [2.409, 3.074, 11.267], [0.072, 7.45, 7.644], [1.223, 1.496, 5.196], [10.187, 5.835, 9.788], [-0.008, 0.262, 12.089], [8.544, 4.627, 5.164], [2.837, 9.19, 9.772], [0.797, 4.043, 5.188], [1.938, 1.581, 10.864], [3.434, 2.932, 5.48], [6.722, 10.101, 9.768], [5.918, 7.465, 6.958], [4.088, 4.281, 7.579], [10.306, 6.548, 5.186], [4.076, 1.036, 14.969], [8.363, 1.619, 7.53], [0.286, 5.98, 8.325], [9.011, 3.716, 10.928], [2.669, 10.062, 6.03], [8.93, 5.322, 10.688], [9.507, 0.617, 8.152], [7.537, 9.067, 8.785], [5.611, 6.534, 8.25], [2.092, 7.518, 6.017], [8.942, 9.605, 8.257], [4.738, 3.371, 6.382], [8.179, 1.395, 11.782], [10.043, 1.083, 9.623], [7.131, 2.637, 7.92], [1.788, 3.089, 7.442], [1.163, 2.763, 14.448], [5.706, 2.26, 7.153], [6.842, 6.506, 6.02], [6.583, 3.385, 12.054], [3.108, 7.82, 10.627], [8.957, 0.294, 12.681], [4.4, 7.36, 11.466], [5.383, 6.221, 10.74], [3.933, 6.478, 12.71], [1.39, 9.698, 10.242], [5.461, 8.576, 11.595], [4.102, 10.153, 10.025], [0.683, 0.594, 10.68], [0.513, 3.934, 13.493], [1.808, 2.898, 5.804], [3.081, 8.616, 6.664], [7.951, 1.94, 20.853], [2.095, 8.888, 25.941], [3.09, 2.148, 20.723], [5.595, 8.886, 25.937], [5.791, 10.286, 22.316], [8.868, 7.716, 19.191], [9.155, 10.196, 22.238], [3.846, 2.488, 25.503], [1.925, 0.038, 22.296], [3.909, 3.816, 21.79], [8.274, 9.355, 12.457], [2.046, 3.714, 22.452], [3.848, 3.958, 24.112], [7.347, 3.957, 24.122], [3.754, 7.541, 21.959], [2.104, 6.445, 25.886], [2.237, 9.22, 17.713], [0.344, 3.961, 24.125], [7.344, 2.484, 25.508], [9.394, 3.692, 13.575], [0.235, 3.052, 20.338], [9.094, 6.444, 25.893], [4.333, 0.432, 21.086], [1.231, 1.949, 21.525], [4.906, 9.179, 16.527], [6.766, 5.64, 13.453], [5.737, 0.47, 19.811], [2.098, 3.637, 25.933], [7.349, 1.232, 23.922], [9.227, 6.503, 16.34], [3.853, 6.486, 23.927], [0.337, 1.235, 23.927], [7.478, 6.194, 19.751], [5.598, 5.075, 24.41], [0.342, 9.206, 24.128], [7.348, 6.484, 23.931], [1.777, 7.817, 22.17], [3.844, 9.206, 24.121], [9.093, 3.635, 25.941], [0.425, 9.205, 21.577], [0.605, -0.037, 18.206], [3.846, 7.737, 25.514], [3.053, 10.104, 15.967], [0.345, 7.74, 25.521], [9.095, 5.076, 24.417], [1.822, 1.091, 16.897], [5.596, 1.192, 25.873], [7.345, 7.736, 25.517], [3.844, 1.231, 23.922], [9.776, 1.21, 17.164], [7.347, 9.204, 24.123], [5.596, 6.442, 25.887], [7.413, 0.009, 21.026], [0.343, 2.488, 25.511], [5.851, 4.774, 22.298], [5.596, 10.32, 24.404], [0.347, 6.487, 23.936], [9.093, 8.888, 25.945], [2.093, 10.324, 24.41], [5.592, 3.634, 25.934], [7.412, 6.453, 21.71], [5.373, 2.387, 21.833], [3.545, 5.698, 21.149], [1.334, 10.096, 14.856], [2.093, 1.196, 25.878], [9.093, 10.324, 24.411], [7.182, 3.075, 22.248], [2.098, 5.077, 24.411], [5.775, 7.526, 21.728], [9.091, 1.193, 25.884], [0.614, 0.341, 20.178], [7.953, 9.469, 19.475], [0.747, 6.866, 16.126], [8.949, 7.529, 14.618], [3.429, 8.514, 14.654], [9.996, 6.124, 18.306], [9.988, 8.942, 17.6], [9.027, 7.598, 21.38], [6.156, 8.255, 14.388], [7.598, 3.925, 14.366], [5.09, 3.861, 14.331], [1.295, 7.395, 17.949], [4.745, 6.557, 15.993], [0.428, 8.188, 19.79], [6.89, 2.059, 14.626], [5.11, 4.796, 12.633], [5.159, 1.848, 13.632], [7.84, 7.463, 17.356], [8.577, 4.692, 22.167], [0.341, 1.198, 15.352], [8.83, 3.432, 18.663], [5.127, 7.402, 18.639], [2.854, 4.728, 15.982], [3.755, 9.056, 20.659], [7.656, 7.574, 13.202], [1.076, 7.828, 13.41], [7.565, 10.045, 16.41], [3.746, 3.14, 12.201], [9.179, 0.596, 14.254], [8.378, 4.688, 16.038], [1.02, 5.323, 14.032], [0.632, 5.591, 21.039]]}, "run_times": ["melt and quench of 2 cells with the learned potential PET-MAD, 64 runs (174 atoms): 2,303 to 6,166 s each on 4 vCPUs (AMD EPYC, Intel Xeon).", "r²SCAN relaxation, 127 runs (174 atoms): 258 to 2,136 s each on 16 vCPUs (AMD EPYC, Intel Xeon).", "HSE06 single point, 4 runs (174 atoms): 678 to 1,135 s each on 16 vCPUs (AMD EPYC)."]}